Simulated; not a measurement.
{"formula": "YAgCr2O8", "space_group": "I-4m2", "property": "electric field gradients and quadrupole couplings", "method": {"name": "r²SCAN", "program": "dft", "known_error": "In our tests on 74 crystals, 83 quadrupole couplings of various elements lay typically 10% from the measured ones, and within 25% four times in five, though small ones can be far off."}, "notes": ["The gradients are for atoms at rest. Vzz is the tensor's principal value of largest size. A coupling is the size of eQVzz/h, for the isotope's tabulated quadrupole moment Q (Stone, IAEA, INDC(NDS)-0833, 2021). A site's number counts its element's sites in the structure's order.", "The remaining notes are on the crystal's structure and ground state.", "The gap in r²SCAN is typically 20 to 30% too narrow, by our tests."], "structure": {"cell": {"a": 7.142, "c": 6.282}, "sites": [["Ag", "2a", 0, 0, 0], ["Y", "2c", 0, 0.5, 0.25], ["Cr", "2b", 0, 0, 0.5], ["Cr", "2d", 0, 0.5, 0.75], ["O", "8i", 0.1884, 0, 0.6497], ["O", "8i", 0.322, 0, 0.0827]], "relaxed_in": "r²SCAN", "starting_structure": "a calculated one from the Alexandria database"}, "values": {"sites": {"Ag": {"Vzz_1e21_V_per_m2": 0.27, "asymmetry": 0.0}, "Y": {"Vzz_1e21_V_per_m2": 2.46, "asymmetry": 0.0}, "Cr1": {"Vzz_1e21_V_per_m2": 0.89, "asymmetry": 0.0, "isotope": "53Cr", "quadrupole_coupling_size_MHz": 3.24, "highest_NQR_line_MHz": 1.62}, "Cr2": {"Vzz_1e21_V_per_m2": -3.52, "asymmetry": 0.0, "isotope": "53Cr", "quadrupole_coupling_size_MHz": 12.8, "highest_NQR_line_MHz": 6.39}, "O1": {"Vzz_1e21_V_per_m2": 3.77, "asymmetry": 0.2, "Vzz_axis": "towards a neighbouring Cr", "isotope": "17O", "quadrupole_coupling_size_MHz": 2.33, "highest_NQR_line_MHz": 0.695}, "O2": {"Vzz_1e21_V_per_m2": 3.99, "asymmetry": 0.44, "Vzz_axis": "towards a neighbouring Cr", "isotope": "17O", "quadrupole_coupling_size_MHz": 2.47, "highest_NQR_line_MHz": 0.715}}}, "ground_state": {"method": "r²SCAN", "program": "dft", "energy_above_hull_meV_per_atom": 1, "magnetic_order": "none"}, "notes_on_the_results": {"notes": ["By Löwdin's projections, O1's p orbital along the axis of Vzz holds 1.51 electrons, and the two across it 1.63 each on average; O2's p orbital along the axis of Vzz holds 1.51 electrons, and the two across it 1.63 each on average. These counts move charge from anions to cations, so they compare only between sites with like neighbours, and to about 0.03 electron. In our tests an imbalance of under 0.2 electron followed the gradient poorly."]}, "run_times": {"this_property": ["r²SCAN single point with electric field gradients (12 atoms, 256 k-points): 14 s on 4 vCPUs (AMD EPYC).", "r²SCAN single point (12 atoms, 256 k-points): 15 s on 4 vCPUs (AMD EPYC).", "Together these used 1.9 vCPU-minutes."]}}